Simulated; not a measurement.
{"formula": "Ti2Ni2RhIrAl2", "space_group": "P-4m2", "property": "electric field gradients and quadrupole couplings", "method": {"name": "r²SCAN", "program": "our DFT code", "known_error": "These runs use our DFT code's usual PAW data, as the ground state did."}, "notes": ["The gradients are for atoms at rest. Vzz is the tensor's principal value of largest size. A coupling is the size of eQVzz/h, for the isotope's tabulated quadrupole moment Q (Stone, IAEA, INDC(NDS)-0833, 2021). A site's number counts its element's sites in the structure's order.", "Spin–orbit coupling is left out, which can move the gradients at and beside Ir. In our tests it moved some heavy elements' by next to nothing, and Bi's in Bi₂Se₃ by over half.", "The remaining notes are on the crystal's structure and ground state.", "r²SCAN can choose the wrong magnetic order, or give one to a crystal that really has none."], "caution": "Some of these results are doubtful; see the notes after them.", "values": {"sites": {"Ti": {"Vzz_1e21_V_per_m2": 0.82, "asymmetry": 0.89, "isotope": "49Ti", "quadrupole_coupling_size_MHz": 4.93, "highest_NQR_line_MHz": 0.965}, "Ni1": {"Vzz_1e21_V_per_m2": 0.77, "asymmetry": 0.07, "isotope": "61Ni", "quadrupole_coupling_size_MHz": 3.03, "highest_NQR_line_MHz": 1.51}, "Ni2": {"Vzz_1e21_V_per_m2": -0.78, "asymmetry": 0.17, "isotope": "61Ni", "quadrupole_coupling_size_MHz": 3.07, "highest_NQR_line_MHz": 1.54}, "Rh": {"Vzz_1e21_V_per_m2": -0.48, "asymmetry": 0.69}, "Ir": {"Vzz_1e21_V_per_m2": 0.66, "asymmetry": 0.79, "Vzz_axis": "at 22° to its shortest bond (to Ti)", "isotope": "191Ir", "quadrupole_coupling_size_MHz": 13.0, "highest_NQR_line_MHz": 7.16}, "Al": {"Vzz_1e21_V_per_m2": 0.133, "asymmetry": 0.5, "isotope": "27Al", "quadrupole_coupling_size_MHz": 0.47, "highest_NQR_line_MHz": 0.135}}}, "structure": {"cell": {"a": 4.241, "c": 5.992}, "sites": [["Ti", "2g", 0, 0.5, 0.2493], ["Ni", "1a", 0, 0, 0], ["Ni", "1c", 0.5, 0.5, 0.5], ["Rh", "1b", 0.5, 0.5, 0], ["Ir", "1d", 0, 0, 0.5], ["Al", "2g", 0, 0.5, 0.7517]], "relaxed_in": "r²SCAN", "starting_structure": "a calculated one from the Open Quantum Materials Database"}, "ground_state": {"method": "r²SCAN", "program": "our DFT code", "energy_above_hull_meV_per_atom": 8, "magnetic_order": "antiferromagnetic"}, "notes_on_the_results": {"notes": ["By Löwdin's projections in our DFT code, Ir's d orbitals hold 8.08 electrons, and dxy + dx²−y² − (dxz + dyz)/2 − dz² is 0.00, with z along the axis of Vzz. These counts move charge from anions to cations, so they compare only between sites with like neighbours, and to about 0.03 electron. A positive imbalance makes Vzz more positive, but uneven p orbitals, which aren't counted, often outweigh it.", "The gradient at Ir is less sure than the known error says.", "The gradient at Ni1 and Ni2 is less sure than the known error says. In our repeats of gradients over 0.3 × 10²¹ V/m² that passed our other checks, our DFT code's and VASP's sizes differed by over a quarter at 17 of 48 sites of Ni, against 4% of the sites of most other elements.", "The gradients are those of the magnetic state, whose order, uneven filling of the orbitals or slight distortion can give a site a gradient or an asymmetry that the structure's symmetry forbids. Where it makes a site's atoms differ, the largest is given. Vzz runs from −0.80 to +0.82 at Ti and from −0.11 to +0.13 at Al. An NQR line leaves out the hyperfine field of that order, which would split it.", "Where the asymmetry is near 1, Vzz's sign and axis say little.", "The remaining notes are on the crystal's structure and ground state.", "Calculated moments can open a gap as narrow as this crystal's in one that is really a metal, as r²SCAN's do in TaSe₂, though a real gap may also be wider."]}, "run_times": {"this_property": ["Our DFT code, r²SCAN single point with electric field gradients (16 atoms, 225 k-points, spin-polarised): 61 s on 16 vCPUs (Intel Xeon).", "Our DFT code, r²SCAN single point (16 atoms, 225 k-points, spin-polarised): 56 s on 16 vCPUs (AMD EPYC).", "Together these used 31 vCPU-minutes."]}}